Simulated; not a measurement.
{"formula": "Ti2CSe", "space_group": "R3m", "property": "plasma frequency and Fermi velocity", "method": {"name": "r²SCAN", "program": "The DFT code and BoltzTraP2 26.3.1", "known_error": "In our tests on 28 metals, its plasma frequencies missed the measured ones by 13% in the median and were mostly too high, most of all in the magnets Fe and FeSn, at 1.7 and 2.6 times the measured."}, "notes": ["BoltzTraP2 interpolated the bands from 1030 irreducible k-points. The sums over the Fermi surface are at 300 K, without spin–orbit coupling. The plasma frequency is Drude's, unscreened. All electrons are taken to have one mean free path λ, which isn't calculated. Correlations that make electrons heavier are left out."], "caution": "The crystal's structure or ground state is in some doubt; see the notes after the results.", "values": {"plasma_frequency_eV": 2.05, "rms_fermi_velocity_1e5_m_per_s": 3.53, "resistivity_times_mean_free_path_1e-16_ohm_m2": 42.8, "lowest_plasma_frequency_eV": 1.7, "highest_plasma_frequency_eV": 2.21, "resistivity_times_mean_free_path_along_best_axis_1e-16_ohm_m2": 37.2, "resistivity_times_mean_free_path_along_worst_axis_1e-16_ohm_m2": 61.3}, "structure": {"cell": {"a": 3.242, "c": 17.683}, "sites": [["Ti", "3a", 0, 0, 0], ["Ti", "3a", 0, 0, 0.2084], ["C", "3a", 0, 0, 0.6005], ["Se", "3a", 0, 0, 0.7702]], "relaxed_in": "r²SCAN", "starting_structure": "a calculated one from the Alexandria database"}, "ground_state": {"method": "r²SCAN", "program": "dft", "energy_above_hull_meV_per_atom": 46, "magnetic_order": "none"}, "notes_on_the_results": {"notes": ["The plasma frequency is 2.21 eV in the ab plane and 1.70 along c, with a root mean square of 2.05. On their own k-mesh, these sums have 0.17 states per eV and atom at the Fermi level.", "The resistivity times λ is 37.2 × 10⁻¹⁶ Ω m² in the ab plane and 61.3 along c, with a harmonic mean of 42.8.", "The remaining notes are on the crystal's structure and ground state.", "The crystal lies 46 meV per atom above another structure of this formula, one built by analogy with a form of Ti₂CS, in space group P6_3/mmc."]}, "run_times": {"this_property": ["r²SCAN single point with band energies, 5 runs (4 atoms, 864 k-points): from 8 s (bands at 144 k-points) to 37 s (bands at 1,030 k-points) on 4 vCPUs, summing to 1.7 min.", "BoltzTraP2, band interpolation and Boltzmann transport, 3 runs (4 atoms, 3 bands): from 3 s (144 irreducible k-points) to 9 s (1,030 irreducible k-points) on 4 vCPUs (Intel Xeon), summing to 16 s.", "Together these used 7.8 vCPU-minutes."]}}